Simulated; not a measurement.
{"formula": "LuZn3N3", "space_group": "P6_3/mmc", "property": "spin–orbit splittings at the band edges", "method": {"name": "r²SCAN with spin–orbit coupling", "program": "dft", "known_error": "In our tests on 11 semiconductors with no atom heavier than tellurium, r²SCAN's split-off energies were typically 5% under the measured ones (in Carrier and Wei, arXiv:cond-mat/0403409), while its gaps are usually too narrow, and its spin splittings have had only one test against measurement (Sakano et al., arXiv:1205.3005)."}, "notes": ["The bands, and so the gap, were made self-consistent with spin–orbit coupling, with no atom moved.", "The crystal has an inversion, which with time reversal keeps every level twofold, so no band's spins are split."], "values": {"r²SCAN_gap_without_the_coupling_eV": 0.77, "r²SCAN_gap_with_the_coupling_eV": 0.76, "valence_top_at": "Γ", "conduction_bottom_at": "Γ", "valence_spin_splitting_meV": 0, "valence_spin_splitting_coefficient_α_eV_Å": 0, "conduction_spin_splitting_meV": 0, "conduction_spin_splitting_coefficient_α_eV_Å": 0}, "structure": {"cell": {"a": 3.362, "c": 17.112}, "sites": [["Lu", "2a", 0, 0, 0], ["Zn", "2c", "1/3", "2/3", 0.25], ["Zn", "4f", "1/3", "2/3", 0.6317], ["N", "2d", "1/3", "2/3", 0.75], ["N", "4f", "1/3", "2/3", 0.0778]], "relaxed_in": "r²SCAN", "starting_structure": "a calculated one, made by putting other elements into a structure from the Materials Project or the Crystallography Open Database and relaxing it with the learned potential PET-OMat"}, "ground_state": {"method": "r²SCAN", "program": "dft", "energy_above_hull_meV_per_atom": 0, "magnetic_order": "none"}, "notes_on_the_results": {"notes": ["Without the coupling, neither edge is a threefold level that lies clear of the other bands, so no split-off energy is given.", "The remaining notes are on the crystal's structure and ground state.", "At its size, the gap in r²SCAN is typically 20 to 40% too narrow, by our tests, and can be under half the real one."]}, "run_times": {"this_property": ["r²SCAN+SOC single point with band energies (14 atoms, 128 k-points, with a search for the band edges over many further k-points): 25 s on 16 vCPUs (Intel Xeon)."]}}